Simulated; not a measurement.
{"formula": "CaAlSn2", "space_group": "I4/mmm", "property": "optical response and colour of a metal", "method": {"name": "r²SCAN", "program": "dft", "known_error": "In our tests on 21 metals, its reflectance near 633 nm missed the measured one by 4 percentage points in the median, but by 19 to 28 in copper, TiN and AuAl₂, and in an earlier test by 38 in VN."}, "notes": ["The spectrum is that of independent particles, without local fields or spin–orbit coupling. The free electrons' damping isn't calculated, but taken as 0.1 eV. The transitions between bands are smeared by 0.1 eV, and their lifetimes, which would smooth peaks and dips, are left out.", "A reflectance is a flat surface's at normal incidence, and the colour is that of its mirror reflection in daylight. They and ε are means over polarisations. The film is free-standing and has that mean ε, and the sunlight is AM1.5G. The sphere is far smaller than the wavelength, and a value for a range is a mean over photon energy. The dip is the lowest clear local minimum from 390 to 750 nm, and its place is only rough.", "The lowest plasmon is taken as the first energy at which ε₁ rises through zero with an ε₂ under 2, or under 5 if that zero is sharp. The strongest peak of energy loss can lie far higher. Over 8 eV ε₁ often grazes zero, so the plasmon can be many eV wide, and another zero could have counted. Its energy hasn't been tested against measurement."], "structure": {"cell": {"a": 4.297, "c": 22.77}, "sites": [["Ca", "4e", 0, 0, 0.1168], ["Al", "4d", 0, 0.5, 0.25], ["Sn", "4c", 0, 0.5, 0], ["Sn", "4e", 0, 0, 0.3298]], "relaxed_in": "r²SCAN", "starting_structure": "a calculated one from the Alexandria database"}, "values": {"unscreened_plasma_energy_of_free_electrons_eV": 4.77, "least_unscreened_plasma_energy_over_polarisations_eV": 1.67, "polarisation_of_plasmon_and_onset": "across c", "lowest_plasmon_eV": 13.04, "interband_onset_eV": null, "reflectance_percent": {"450 nm": 58, "550 nm": 52, "633 nm": 51, "650 nm": 51}, "permittivity_at_633_nm": {"ε1": 3.9, "ε2": 21}, "dip_in_reflectance": {"wavelength_nm": 610, "reflectance_percent": 50}, "interband_ε2": {"0.5 eV": 11, "0.75 eV": 13, "1 eV": 21, "1.25 eV": 21, "1.5 eV": 20, "2 eV": 20, "3 eV": 17, "5 eV": 5.1}, "colour_CIELAB": {"L*": 78, "a*": -1, "b*": -5, "C*": 5}, "sunlight_absorbed_by_an_opaque_piece_percent": 42, "daylight_through_a_10_nm_film_percent": 20, "width_of_hyperbolic_range_eV": 0.41, "absorption_of_a_small_sphere_in_water_um2_per_um3": {"400 to 700 nm": 12, "700 to 1350 nm": 5.4}, "mean_interband_ε2_from_800_to_2500_nm": 18}, "ground_state": {"method": "r²SCAN", "program": "dft", "energy_above_hull_meV_per_atom": 103, "magnetic_order": "none"}, "notes_on_the_results": {"notes": ["The free electrons' plasma energy is 4.77 eV (5.7 across c and 1.7 along c). The plasmon is given for light polarised across c, where the crystal conducts best. That polarisation's ε₁ first rises through zero at 1.63 eV, but with an ε₂ of 16 that is too damped to count as a plasmon. The lowest zero that is sharp, or has little loss, is the plasmon at 13.04 eV.", "Up to 8 eV, the mean ε₂ of the transitions between bands has a local peak of 28 at 2.5 eV. For light polarised across c, the ε₂ of the transitions between bands is already over 1 at 0.3 eV, the lowest energy that is looked at, so no onset is given. A clear window, in which it stays under 1 just above the plasmon, is looked for only where the plasmon lies under 5 eV.", "At 633 nm, by axis, ε is 5.2 + 17i across c and 1.1 + 29i along c. Depending on the polarisation, it reflects 47% across c and 59% along c, a contrast of 12 points.", "The absorption of a small sphere of it in water has no strong, clear peak between 0.5 and 5 eV, but rises to 70 μm² per μm³ by 5 eV. The sphere's plasmon needs ε₁ near −3.5 and a small ε₂.", "From 0.41 eV to 0.82 eV the crystal is hyperbolic: ε₁ is negative for one polarisation and positive for another, and in both larger in size than ε₂. The loss matters least at 0.50 eV, where ε is −102 + 40i across c and 16 + 5.9i along c. Its lower end is set by the positive ε₁, and just beyond it ε is 8.6 + 8.9i along c. Its upper end is set by the negative ε₁, and just beyond it ε is −23 + 24i across c."]}, "run_times": {"this_property": ["r²SCAN single point with independent-particle optics (8 atoms, 288 k-points, 111 bands, k·p interpolation between the k-points): 77 s on 4 vCPUs (AMD EPYC)."]}}